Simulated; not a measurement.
{"formula": "CrNi3Pt", "space_group": "C2/m", "property": "orbital make-up of the electronic states", "method": {"name": "r²SCAN, with Löwdin's projections of the states", "program": "our DFT code", "known_error": "In our tests on 61 crystals, our DFT code and VASP agreed within 0.05 eV on a centre and 1 point on a share nine times in ten, but another choice of orbitals often changes a share by 10 to 60% of itself, and typically moves a centre by 0.1 eV, or by 0.3 for an early metal's d and 0.7 for a metal's p."}, "notes": ["Our DFT code projects the states on free atoms' orbitals, made orthogonal by Löwdin's method, and our own script averages over energy, so counts and shares are approximate.", "A shell's centre is the mean energy of the middle 80% of its filled states, over all its element's atoms, and its marks are the means around their 10% and 90% points. Its count includes its share of the bonds, so a formally empty shell has one too.", "Energies are from the Fermi level, and states are counted down to −12 eV, or −17 for Cr 3d. A shell may have gaps between its marks, so its centre is a mean and needn't be a level. Weight in a distant band can pull a mark far out, and the centre too.", "Densities of states are of both spins, and are converged to about 5%, except beside narrow peaks and in dips. Those at the Fermi level are averaged over about 0.1 eV, so beside a steep edge they take in its tail.", "The rest of the states lies in shells that aren't named, such as most elements' outer s, or in no orbital, as between the atoms. Most metals' empty p shells aren't projected on, so their neighbours' counts and shares take in part of that weight.", "These states are calculated without spin–orbit coupling, which would split Pt 5d.", "The remaining notes are on the crystal's structure and ground state.", "r²SCAN puts the magnetic metals Cr, Fe and Co too low in energy beside many of their compounds, so one that has been made can seem unstable, most of all where that element is among its competing phases.", "r²SCAN can give a metal moments that are too large, or that the real one lacks, and can choose the wrong order."], "caution": "The crystal's structure or ground state is in some doubt; see the notes after the results.", "values": {"filled_shells": {"Cr 3d": {"electrons_per_atom": 5.0, "centre_eV": -2.19, "lower_mark_eV": -5.0, "upper_mark_eV": -0.5}, "Ni 3d": {"electrons_per_atom": 8.8, "centre_eV": -2.14, "lower_mark_eV": -4.2, "upper_mark_eV": -0.7}, "Pt 5d": {"electrons_per_atom": 9.0, "centre_eV": -4.08, "lower_mark_eV": -5.7, "upper_mark_eV": -1.3}}, "states_at_the_fermi_level_per_eV_per_atom": 0.97, "mean_states_per_eV_per_atom_in_ranges_from_the_fermi_level": {"−1.5 to 0 eV": 1.66, "−0.3 to 0 eV": 1.08, "0 to 0.3 eV": 1.06, "0 to 1.5 eV": 0.62}, "shares_at_the_fermi_level_percent": {"Ni 3d": 67, "Cr 3d": 17, "Pt 5d": 8, "the rest": 8}, "states_at_the_fermi_level_per_eV_per_atom_of_its_element": {"Cr 3d": 0.81, "Ni 3d": 1.07, "Pt 5d": 0.41}}, "structure": {"cell": {"a": 13.248, "b": 3.611, "c": 5.164, "beta": 101.21}, "sites": [["Cr", "4i", 0.0006, 0, 0.264], ["Ni", "4i", 0.2021, 0, 0.8394], ["Ni", "4i", 0.206, 0, 0.3608], ["Ni", "4i", 0.3959, 0, 0.4486], ["Pt", "4i", 0.3945, 0, 0.9475]], "relaxed_in": "r²SCAN", "starting_structure": "a calculated one from the Alexandria database"}, "ground_state": {"method": "r²SCAN", "program": "our DFT code", "energy_above_hull_meV_per_atom": 104, "magnetic_order": "ferrimagnetic"}, "notes_on_the_results": {"notes": ["Within 1.5 eV of the Fermi level the density of states, per eV and atom and averaged over about 0.1 eV, is highest (2.44) at −1.35 eV. Within 1.5 eV of the Fermi level it is lowest (0.33) at +1.15 eV.", "The remaining notes are on the crystal's structure and ground state.", "In its magnetic order, a distortion shifts atoms by up to 0.02 Å, which is averaged out in the structure that is given."]}, "run_times": {"this_property": ["Our DFT code, r²SCAN single point with density of states (10 atoms, 700 k-points, 4,693-point k-mesh for the density of states, spin-polarised): 10 min on 16 vCPUs (Intel Xeon)."]}}